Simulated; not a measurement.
{"formula": "Au7In2Bi", "space_group": "Cmmm", "property": "optical response and colour of a metal", "method": {"name": "r²SCAN", "program": "dft", "known_error": "In our tests on 21 metals, its reflectance near 633 nm missed the measured one by 4 percentage points in the median, but by 19 to 28 in copper, TiN and AuAl₂, and in an earlier test by 38 in VN."}, "notes": ["The spectrum is that of independent particles, without local fields or spin–orbit coupling. The free electrons' damping isn't calculated, but taken as 0.1 eV. The transitions between bands are smeared by 0.1 eV, and their lifetimes, which would smooth peaks and dips, are left out.", "A reflectance is a flat surface's at normal incidence, and the colour is that of its mirror reflection in daylight. They and ε are means over polarisations. The film is free-standing and has that mean ε, and the sunlight is AM1.5G. The sphere is far smaller than the wavelength, and a value for a range is a mean over photon energy.", "r²SCAN puts the filled d bands of Au too high, so any transitions from them begin too low, in a true metal by some tenths of an eV.", "The lowest plasmon is taken as the first energy at which ε₁ rises through zero with an ε₂ under 2, or under 5 if that zero is sharp. The strongest peak of energy loss can lie far higher. Over 8 eV ε₁ often grazes zero, so the plasmon can be many eV wide, and another zero could have counted. Its energy hasn't been tested against measurement."], "structure": {"cell": {"a": 6.857, "b": 16.434, "c": 3.959}, "sites": [["Au", "2a", 0, 0, 0], ["Au", "4j", 0, 0.1247, 0.5], ["Au", "8p", 0.2034, 0.3855, 0], ["In", "4i", 0, 0.2415, 0], ["Bi", "2c", 0.5, 0, 0.5]], "relaxed_in": "r²SCAN", "starting_structure": "a calculated one from the Alexandria database"}, "values": {"unscreened_plasma_energy_of_free_electrons_eV": 5.13, "least_unscreened_plasma_energy_over_polarisations_eV": 4.79, "polarisation_of_plasmon_and_onset": "along c", "lowest_plasmon_eV": 8.64, "interband_onset_eV": null, "reflectance_percent": {"450 nm": 66, "550 nm": 69, "633 nm": 71, "650 nm": 71}, "permittivity_at_633_nm": {"ε1": -15, "ε2": 19}, "interband_ε2": {"0.5 eV": 92, "0.75 eV": 72, "1 eV": 56, "1.25 eV": 44, "1.5 eV": 29, "2 eV": 18, "3 eV": 8.4, "5 eV": 5.0}, "plasmonic_quality_−ε1/ε2_at_633_nm": 0.78, "colour_CIELAB": {"L*": 87, "a*": 0, "b*": 3, "C*": 3}, "sunlight_absorbed_by_an_opaque_piece_percent": 27, "daylight_through_a_10_nm_film_percent": 24, "width_of_hyperbolic_range_eV": 0.0, "absorption_of_a_small_sphere_in_water_um2_per_um3": {"400 to 700 nm": 17, "700 to 1350 nm": 3.0}, "mean_interband_ε2_from_800_to_2500_nm": 56}, "ground_state": {"method": "r²SCAN", "program": "dft", "energy_above_hull_meV_per_atom": 77, "magnetic_order": "none"}, "notes_on_the_results": {"notes": ["The free electrons' plasma energy is 5.13 eV (5.2 along a, 4.8 along b and 5.4 along c). The plasmon is given for light polarised along c, where the crystal conducts best. With the transitions between bands, the lowest plasmon lies at 8.64 eV, where that polarisation's ε₁ rises through zero and ε₂, with the free electrons' part, is 1.9.", "For light polarised along c, the ε₂ of the transitions between bands is already over 1 at 0.3 eV, the lowest energy that is looked at, so no onset is given. A clear window, in which it stays under 1 just above the plasmon, is looked for only where the plasmon lies under 5 eV.", "At 633 nm, depending on the polarisation, it reflects 69% along a, 70% along b and 73% along c, a contrast of 4 points.", "The absorption of a small sphere of it in water has no strong, clear peak between 0.5 and 5 eV, but rises to 101 μm² per μm³ by 5 eV. The sphere's plasmon needs ε₁ near −3.5 and a small ε₂."]}, "run_times": {"this_property": ["r²SCAN single point with independent-particle optics (10 atoms, 280 k-points, 140-point k-mesh for the optics, 153 bands, k·p interpolation between the k-points): 2.0 min on 4 vCPUs (AMD EPYC)."]}}